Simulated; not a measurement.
{"material": "amorphous SiO₂/largely crystalline HfO₂ with an oxide layer of 75% Mg and 25% Ga", "family": "dipole layers between amorphous silica and largely crystalline hafnia", "design": {"dopant": "Ga", "codopant": "Mg", "share": 75}, "added_cations_1e14_per_cm2": {"Ga": 1.81, "Mg": 5.44}, "method": "Learned potentials made this structure. NEP89 quenched the two films, and PET-MAD relaxed them, and then, with every mass set to 25 u, melted the middle of the stack at 5000 K, held it at 3200 K for 4.5 ps, cooled it to 1400 K in 9 ps and then to 100 K, and relaxed it. r²SCAN at 500 eV (PAW, Γ point, dipole correction) then relaxed it for up to 12 steps, towards 0.12 eV/Å. Atoms tagged 0 stayed where the potentials put them, and those tagged 2 moved as one body. The undoped stacks' and crystalline oxides' values were calculated beforehand in the DFT code, with the same PAW files. A threshold shift is the vacuum step of a blank, which is the same stack with a layer of HfO₂, less this stack's.", "check_against_measurements": "This method missed its check: for six elements, differences between mean shifts were 0.32 V off, where 0.25 was allowed and predicting no change gives 0.44. That supports a large change's direction, and not its size. The other quantities are unchecked. No measured shift was compared for Ga.", "limits": "There is no silicon channel, gate metal or fixed charge, and the layer was put at the interface by hand. The potentials have no explicit long-range electrostatics. PET-MAD's energies favour large dipoles more than r²SCAN's do, so it probably exaggerates differences between layers. The slab's free faces can set its gap. The melt's height is fixed by an assumed volume for each oxide, which the added thickness mostly repeats.", "note": "This is one small glass. Its step scatters from glass to glass by 0.6 to 1.2 V, depending on the layer, so only the mean of many is a prediction. A state's shares are as the DFT code divides it among the atoms, and another division would give other shares.", "zero_of_the_shifts": "The blank only adds HfO₂ to HfO₂, which should shift nothing, yet its vacuum step lies 0.26 ± 0.05 V from that of the stack with no layer, for an unknown cause. So the zero of these shifts is unsure by about that much, and those from the blank were mostly more negative than the measured ones. This layer's mean shift is negative from the blank and positive from the stack with no layer, so the calculation doesn't show which way it moves a threshold.", "threshold_shift_of_all_cells_V": {"mean": -0.257, "standard_error": 0.077, "cells": 128, "mean_from_the_stack_with_no_layer": 0.007}, "r2SCAN": {"vacuum_step_hafnia_less_silica_eV": -1.245, "slab_gap_eV": 4.185, "highest_filled_state_shares": {"O": 0.95, "Si": 0.03, "Hf": 0.01, "Ga": 0.0, "Mg": 0.01}, "lowest_empty_state_shares": {"O": 0.54, "Si": 0.03, "Hf": 0.29, "Ga": 0.07, "Mg": 0.07}, "threshold_shift_V": 0.1, "largest_force_left_eV_per_angstrom": 0.077, "dopants": {"Ga": {"effective_coordination_number": 4.08, "oxygen_bond_angstrom": 1.889, "share_of_its_oxygens_on_Si": 0.0, "share_of_its_oxygens_on_Hf": 1.0}, "Mg": {"effective_coordination_number": 4.26, "oxygen_bond_angstrom": 2.042, "share_of_its_oxygens_on_Si": 0.25, "share_of_its_oxygens_on_Hf": 0.88}}, "Si_O_Si_bridges": 43, "oxygens_on_one_Si": 10, "O_O_bonds": 0}, "structure_from_the_learned_potentials": {"cell_angstrom": [10.5, 10.5, 28.0], "elements": "O O O O O O O O O Si O O Si Si O Si Si Si O O O O O O O Si O O O O O Si O O O O O O O O O O Si Si Si O Si O O O Si O O O Si Si O O Si Si Si O Si O Si Si O O Si O Si Si O Hf O O Hf Hf Hf O O Hf Hf O O O O Hf O O O O Hf Hf Hf Hf Hf O O O O Hf Hf O O O Hf O Hf O O O Hf Hf O O Hf O O Hf O Hf O O O Hf Hf O O O O O O Hf O O O O O O O O O O Ga Mg O Mg O O Mg O Mg O Ga O O Mg Mg O O", "tags": "01101110110101000101001000100111001000011100110111111101000100000100111121112212122111121122111111222112222212221121222222121221111122122212111111111111111111111", "positions_angstrom": [[2.528, 2.356, 7.719], [4.438, 7.032, 11.91], [0.569, 6.977, 10.362], [9.384, 2.866, 5.446], [8.405, 2.218, 12.465], [3.093, 3.51, 11.819], [6.739, 7.538, 13.151], [5.701, 1.542, 8.105], [4.14, 1.836, 10.092], [1.553, 8.129, 9.781], [9.777, 0.232, 5.716], [2.688, 8.525, 10.852], [1.121, 2.605, 8.493], [7.332, 8.631, 14.24], [4.651, 5.591, 5.177], [5.046, 5.304, 8.331], [5.757, 1.38, 6.492], [9.776, 9.938, 9.77], [10.267, 6.33, 7.532], [8.795, 8.986, 13.712], [6.161, 8.542, 7.834], [0.676, 4.146, 8.337], [7.266, 2.705, 18.494], [8.3, 8.687, 6.165], [2.06, 7.514, 8.317], [2.782, 2.344, 6.101], [2.628, 1.081, 12.184], [6.246, 7.569, 5.391], [6.214, 5.723, 7.299], [8.839, 6.504, 11.981], [0.873, 9.611, 9.658], [10.017, 5.939, 11.023], [2.756, 3.814, 5.413], [6.211, 10.37, 6.017], [6.816, 2.274, 10.363], [10.495, 1.789, 7.652], [9.468, 9.701, 8.171], [2.093, 6.323, 6.008], [4.251, 1.66, 5.879], [5.153, 8.997, 10.14], [1.437, 2.202, 10.04], [9.37, 9.051, 11.094], [6.706, 8.83, 6.337], [8.045, 3.649, 6.033], [4.209, 8.502, 11.353], [0.224, 0.051, 12.913], [3.29, 5.213, 5.995], [5.496, 0.479, 16.915], [0.723, 8.096, 12.976], [4.777, 6.659, 9.133], [7.845, 1.349, 11.199], [5.433, 4.024, 9.21], [4.417, 9.657, 12.504], [0.035, 4.842, 15.375], [1.117, 7.121, 7.046], [10.014, 9.096, 12.651], [1.428, 1.684, 5.452], [7.371, 4.934, 5.205], [9.78, 4.975, 8.298], [2.814, 2.17, 10.962], [6.162, 5.963, 5.694], [6.855, 2.518, 6.056], [9.676, 9.382, 6.6], [8.59, 4.231, 7.473], [10.389, 1.69, 6.02], [5.882, 7.839, 9.297], [3.717, 4.89, 7.525], [0.492, 8.458, 6.355], [5.739, 0.108, 12.838], [9.239, 5.231, 9.779], [5.5, 2.42, 9.44], [7.228, 6.565, 11.894], [3.516, 9.193, 22.823], [3.354, 2.428, 13.62], [10.099, 2.608, 17.898], [3.518, 5.938, 19.153], [1.767, 2.792, 22.393], [1.768, 8.041, 22.391], [0.19, 4.378, 17.28], [7.019, 6.752, 22.76], [7.253, 7.958, 18.586], [3.516, 5.377, 21.292], [5.267, 8.04, 22.392], [4.885, 3.102, 17.517], [3.644, 1.347, 15.35], [3.469, 0.733, 18.879], [6.964, 5.515, 19.204], [0.021, 0.128, 21.292], [2.188, 6.162, 16.861], [2.624, 5.986, 13.982], [0.015, 3.943, 22.817], [5.266, 9.508, 21.003], [1.652, 1.666, 18.591], [3.43, 10.074, 16.92], [5.382, 6.923, 18.67], [6.878, 9.499, 17.321], [4.729, 5.882, 13.494], [4.9, 8.611, 17.663], [0.018, 6.753, 22.759], [3.518, 1.503, 22.765], [1.768, 4.256, 21.001], [1.034, 4.872, 13.727], [8.765, 6.634, 18.685], [8.769, 9.511, 20.999], [1.769, 1.53, 20.811], [8.77, 6.782, 20.805], [8.767, 2.79, 22.386], [0.018, 9.195, 22.817], [8.695, 1.322, 18.675], [7.014, 3.941, 22.812], [5.264, 1.528, 20.805], [7.018, 1.501, 22.756], [6.802, 4.196, 17.301], [1.703, 7.054, 18.644], [5.267, 6.779, 20.808], [6.367, 9.958, 14.184], [5.265, 2.791, 22.386], [8.766, 4.26, 20.998], [8.773, 1.532, 20.804], [0.017, 5.376, 21.291], [1.77, 6.778, 20.808], [7.017, 0.125, 21.29], [0.06, 0.378, 19.218], [3.517, 3.944, 22.819], [1.33, 2.921, 13.856], [7.016, 5.377, 21.291], [3.517, 0.126, 21.297], [0.227, 4.829, 11.941], [0.128, 5.503, 19.078], [6.528, 5.17, 12.455], [1.574, 0.513, 17.009], [10.282, 7.842, 18.139], [1.77, 9.505, 20.999], [8.768, 8.043, 22.388], [6.978, 0.192, 19.181], [3.517, 6.752, 22.763], [0.018, 1.502, 22.763], [5.265, 4.258, 20.997], [8.737, 10.405, 17.244], [7.018, 9.193, 22.816], [5.344, 1.652, 13.123], [2.288, 8.779, 18.088], [6.743, 3.122, 15.508], [4.745, 6.975, 15.051], [2.966, 7.186, 15.448], [5.415, 1.584, 18.795], [1.991, 3.522, 17.842], [2.033, 9.626, 13.282], [6.952, 7.155, 10.367], [9.09, 0.875, 10.217], [10.383, 1.903, 12.824], [4.57, 3.948, 14.124], [0.171, 9.679, 17.577], [8.674, 5.156, 17.294], [5.236, 2.089, 15.971], [2.724, 9.008, 15.259], [6.918, 0.09, 11.71], [6.655, 3.247, 13.414], [3.598, 4.634, 17.557], [7.353, 8.266, 15.796], [5.352, 5.616, 17.209]]}, "structure_after_r2SCAN": {"cell_angstrom": [10.5, 10.5, 28.0], "elements": "O O O O O O O O O Si O O Si Si O Si Si Si O O O O O O O Si O O O O O Si O O O O O O O O O O Si Si Si O Si O O O Si O O O Si Si O O Si Si Si O Si O Si Si O O Si O Si Si O Hf O O Hf Hf Hf O O Hf Hf O O O O Hf O O O O Hf Hf Hf Hf Hf O O O O Hf Hf O O O Hf O Hf O O O Hf Hf O O Hf O O Hf O Hf O O O Hf Hf O O O O O O Hf O O O O O O O O O O Ga Mg O Mg O O Mg O Mg O Ga O O Mg Mg O O", "tags": "01101110110101000101001000100111001000011100110111111101000100000100111121112212122111121122111111222112222212221121222222121221111122122212111111111111111111111", "positions_angstrom": [[2.528, 2.356, 7.719], [4.594, 7.264, 11.861], [0.602, 7.094, 10.371], [9.384, 2.866, 5.446], [8.52, 2.479, 12.302], [3.195, 3.645, 11.614], [6.858, 7.662, 13.179], [5.701, 1.542, 8.105], [4.182, 1.789, 10.077], [1.606, 8.216, 9.757], [9.777, 0.232, 5.716], [2.774, 8.645, 10.783], [1.121, 2.605, 8.493], [7.448, 8.802, 14.228], [4.651, 5.591, 5.177], [5.046, 5.304, 8.331], [5.757, 1.38, 6.492], [9.828, 10.03, 9.726], [10.267, 6.33, 7.532], [8.889, 9.164, 13.661], [6.161, 8.542, 7.834], [0.676, 4.146, 8.337], [7.326, 3.32, 18.202], [8.3, 8.687, 6.165], [2.06, 7.514, 8.317], [2.782, 2.344, 6.101], [2.657, 1.252, 12.18], [6.246, 7.569, 5.391], [6.214, 5.723, 7.299], [8.925, 6.617, 11.97], [0.927, 9.7, 9.603], [10.035, 6.034, 10.95], [2.756, 3.814, 5.413], [6.211, 10.37, 6.017], [6.859, 2.343, 10.304], [10.495, 1.789, 7.652], [9.468, 9.701, 8.171], [2.093, 6.323, 6.008], [4.251, 1.66, 5.879], [5.22, 9.117, 10.061], [1.446, 2.228, 10.04], [9.406, 9.179, 11.053], [6.706, 8.83, 6.337], [8.045, 3.649, 6.033], [4.289, 8.724, 11.309], [0.159, 0.373, 12.76], [3.29, 5.213, 5.995], [5.605, 1.106, 16.616], [0.84, 8.442, 12.916], [4.833, 6.657, 9.169], [7.953, 1.495, 11.128], [5.407, 4.021, 9.205], [4.555, 9.912, 12.408], [0.026, 5.292, 15.04], [1.117, 7.121, 7.046], [10.07, 9.358, 12.582], [1.428, 1.684, 5.452], [7.371, 4.934, 5.205], [9.78, 4.975, 8.298], [2.865, 2.244, 10.888], [6.162, 5.963, 5.694], [6.855, 2.518, 6.056], [9.676, 9.382, 6.6], [8.59, 4.231, 7.473], [10.389, 1.69, 6.02], [5.904, 7.876, 9.3], [3.717, 4.89, 7.525], [0.492, 8.458, 6.355], [5.858, 0.336, 12.844], [9.214, 5.323, 9.747], [5.517, 2.428, 9.423], [7.313, 6.716, 11.877], [3.553, 9.823, 22.455], [3.408, 2.741, 13.493], [10.155, 3.226, 17.592], [3.551, 6.551, 18.777], [1.804, 3.423, 22.025], [1.805, 8.672, 22.023], [0.236, 4.996, 16.974], [7.056, 7.382, 22.392], [7.245, 8.619, 18.397], [3.553, 6.008, 20.924], [5.304, 8.671, 22.024], [4.943, 3.707, 17.214], [3.683, 1.788, 15.218], [3.506, 1.324, 18.528], [7.008, 6.128, 18.831], [0.058, 0.758, 20.924], [2.092, 6.708, 16.53], [2.71, 6.353, 13.758], [0.052, 4.573, 22.448], [5.303, 10.138, 20.635], [1.673, 2.264, 18.224], [3.5, 10.655, 16.655], [5.421, 7.522, 18.313], [6.93, 10.095, 17.019], [4.828, 6.218, 13.5], [4.96, 9.216, 17.314], [0.055, 7.384, 22.391], [3.556, 2.133, 22.397], [1.805, 4.887, 20.633], [1.141, 5.207, 13.518], [8.772, 7.309, 18.293], [8.806, 10.142, 20.631], [1.806, 2.16, 20.443], [8.808, 7.413, 20.437], [8.804, 3.421, 22.018], [0.055, 9.825, 22.449], [8.746, 1.926, 18.312], [7.051, 4.572, 22.444], [5.301, 2.159, 20.437], [7.055, 2.132, 22.388], [6.888, 4.806, 17.012], [1.714, 7.655, 18.314], [5.304, 7.41, 20.44], [6.46, 10.13, 14.189], [5.302, 3.422, 22.018], [8.804, 4.89, 20.63], [8.81, 2.162, 20.435], [0.054, 6.007, 20.923], [1.807, 7.409, 20.44], [7.054, 0.755, 20.922], [0.084, 0.975, 18.852], [3.554, 4.574, 22.451], [1.434, 3.267, 13.739], [7.053, 6.007, 20.923], [3.554, 0.756, 20.929], [0.276, 4.872, 11.78], [0.135, 6.136, 18.743], [6.578, 5.343, 12.395], [1.597, 1.1, 16.67], [10.312, 8.476, 17.79], [1.807, 10.136, 20.631], [8.806, 8.674, 22.02], [7.034, 0.794, 18.818], [3.554, 7.382, 22.395], [0.055, 2.132, 22.395], [5.302, 4.888, 20.629], [8.767, 11.02, 16.854], [7.055, 9.823, 22.448], [5.485, 1.9, 13.118], [2.341, 9.359, 17.79], [6.877, 3.682, 15.234], [4.688, 7.547, 14.846], [2.881, 7.726, 15.12], [5.48, 2.191, 18.446], [2.039, 4.118, 17.497], [2.018, 10.065, 13.167], [7.034, 7.292, 10.357], [9.157, 0.989, 10.124], [10.488, 2.266, 12.655], [4.492, 4.277, 14.161], [0.196, 10.286, 17.19], [8.732, 5.779, 16.951], [5.294, 2.723, 15.672], [2.7, 9.545, 15.01], [7.072, 0.264, 11.757], [6.922, 3.502, 13.21], [3.646, 5.214, 17.218], [7.523, 8.501, 15.795], [5.415, 6.19, 16.864]]}, "run_times": ["melt and quench of 2 cells with the learned potential PET-MAD, 64 runs (161 atoms): 2,047 to 5,762 s each on 4 vCPUs (AMD EPYC, Intel Xeon).", "r²SCAN relaxation, 128 runs (161 atoms): 95 to 1,109 s each on 16 vCPUs (AMD EPYC, Intel Xeon).", "HSE06 single point, 4 runs (161 atoms): 437 to 727 s each on 16 vCPUs (AMD EPYC, Intel Xeon)."]}